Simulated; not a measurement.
{"formula": "FeNiAu", "space_group": "Imm2", "property": "Bader charges", "method": {"name": "r²SCAN, with Bader's analysis of the density", "program": "our DFT code", "known_error": "In our tests on over 100 crystals, our DFT code's and VASP's mean charges of an element differed by 0.01 e in the median, and by about 0.3 e at most, in perchlorates, where our DFT code's match a calculation with all the electrons."}, "notes": ["A Bader charge is not an oxidation state: in a salt it's usually smaller, and in an alloy it also counts how the atoms share the space.", "Our own script averages the atoms' charges, and gives any maximum of the density on a bond between two like atoms of a non-metal or metalloid to those atoms.", "Electrons between the atoms, as in an electride, count as an atom's unless the density has a maximum there.", "The values leave out spin–orbit coupling.", "The remaining notes are on the crystal's structure and ground state.", "r²SCAN puts the magnetic metals Cr, Fe and Co too low in energy beside many of their compounds, so one that has been made can seem unstable, most of all where that element is among its competing phases.", "r²SCAN can give a metal moments that are too large, or that the real one lacks, and can choose the wrong order."], "structure": {"cell": {"a": 2.922, "b": 3.246, "c": 8.534}, "sites": [["Fe", "2a", 0, 0, 0], ["Ni", "2a", 0, 0, 0.3688], ["Au", "2a", 0, 0, 0.6849]], "relaxed_in": "r²SCAN", "starting_structure": "a calculated one from the Alexandria database"}, "values": {"mean_charges_e": {"Fe": 0.68, "Ni": -0.04, "Au": -0.64}, "mean_basin_volumes_Å3": {"Fe": 10.5, "Ni": 11.6, "Au": 18.4}}, "ground_state": {"method": "r²SCAN", "program": "our DFT code", "energy_above_hull_meV_per_atom": 84, "magnetic_order": "ferromagnetic"}, "run_times": {"this_property": ["Our DFT code, r²SCAN single point with Bader charges (3 atoms, 5,400 k-points, spin-polarised): 41 s on 16 vCPUs (AMD EPYC)."]}}